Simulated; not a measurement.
{"material": "amorphous SiO₂/largely crystalline HfO₂ with an oxide layer of Cs, at 3.6×10¹⁴ cations/cm²", "family": "thinner and thicker dipole layers between amorphous silica and largely crystalline hafnia", "design": {"dopant": "Cs", "codopant": null, "share": 50, "cations": 4}, "added_cations_1e14_per_cm2": {"Cs": 3.63}, "method": "Learned potentials made this structure. NEP89 quenched the two films, and PET-MAD relaxed them, and then, with every mass set to 25 u, melted the middle of the stack at 5000 K, held it at 3200 K for 4.5 ps, cooled it to 1400 K in 9 ps and then to 100 K, and relaxed it. r²SCAN at 500 eV (PAW, Γ point, dipole correction) then relaxed it for up to 12 steps, towards 0.12 eV/Å. Atoms tagged 0 stayed where the potentials put them, and those tagged 2 moved as one body. The undoped stacks' and crystalline oxides' values were calculated beforehand in the DFT code, with the same PAW files. A threshold shift is the vacuum step of a blank, which is the same stack with a layer of HfO₂, less this stack's. The blank's layer has as many cations as this one. What HSE06 adds to the blank is taken from a blank with eight. No cell was tested for whether bonds still join the silica to the hafnia.", "check_against_measurements": "At this dose the method failed its check. With La, Al and Y, mean shifts from the blank were 0.165 V off, where predicting no shift gives 0.166, though the three came out in the measured order. From the stack with no layer, which wasn't the check's zero, they were 0.05 V off. The measured values were interpolated or scaled from other doses, and the other elements and quantities are unchecked at this one. No measured shift was compared for Cs.", "limits": "There is no silicon channel, gate metal or fixed charge, and the layer was put at the interface by hand. The potentials have no explicit long-range electrostatics. PET-MAD's energies favour large dipoles more than r²SCAN's do, so it probably exaggerates differences between layers. The slab's free faces can set its gap. The melt's height is fixed by an assumed volume for each oxide, which the added thickness mostly repeats.", "note": "This is one small glass. Its step scatters from glass to glass by 0.6 to 1.2 V, depending on the layer, so only the mean of many is a prediction. A state's shares are as the DFT code divides it among the atoms, and another division would give other shares.", "zero_of_the_shifts": "The blank only adds HfO₂ to HfO₂, which should shift nothing, yet its vacuum step lies 0.21 ± 0.05 V from that of the stack with no layer, for an unknown cause. So the zero of these shifts is unsure by about that much, and those from the blank were mostly more negative than the measured ones.", "threshold_shift_of_all_cells_V": {"mean": -1.535, "standard_error": 0.116, "cells": 126, "mean_from_the_stack_with_no_layer": -1.317}, "r2SCAN": {"vacuum_step_hafnia_less_silica_eV": -0.796, "slab_gap_eV": 4.231, "highest_filled_state_shares": {"O": 0.95, "Si": 0.01, "Hf": 0.03, "Cs": 0.0}, "lowest_empty_state_shares": {"O": 0.5, "Si": 0.02, "Hf": 0.35, "Cs": 0.13}, "threshold_shift_V": -0.264, "largest_force_left_eV_per_angstrom": 0.087, "dopants": {"Cs": {"effective_coordination_number": 7.16, "oxygen_bond_angstrom": 3.188, "share_of_its_oxygens_on_Si": 0.56, "share_of_its_oxygens_on_Hf": 0.52}}, "Si_O_Si_bridges": 47, "oxygens_on_one_Si": 3, "O_O_bonds": 0}, "structure_from_the_learned_potentials": {"cell_angstrom": [10.5, 10.5, 28.0], "elements": "O O Si O O O O Si Si O O Si O O O Si O O Si Si Si O O Si O O O Si O O Si Si O O O O O Si Si O O O Si Si O O Si O O Si O O O O O O O O O Si O Si Si O O O O Si Si O O Si Hf O O O Hf Hf O O O Hf O Hf O Hf Hf O O Hf Hf O O O O Hf O O O O Hf Hf O Hf Hf O O O O O O O O O Hf Hf Hf Hf O O O O O Hf O O Hf O O O O Hf O O O Hf Hf O O O Hf O O O Cs O Cs Cs O Cs", "tags": "100010111010110001101101111100110011101101010001000101011110010100001000112212121111212222222122211212122112112211121222122111111112122211221221111111", "positions_angstrom": [[9.982, 2.553, 10.65], [0.514, 7.755, 7.858], [7.578, 5.099, 5.896], [5.448, 2.96, 7.251], [10.153, 10.339, 11.052], [6.96, 9.418, 5.679], [9.479, 7.955, 11.661], [8.935, 3.674, 11.122], [2.656, 0.519, 9.344], [1.35, 4.02, 5.312], [2.155, 9.749, 13.267], [0.034, 3.964, 6.296], [1.257, 1.306, 9.443], [4.442, 8.839, 12.354], [3.249, 5.728, 5.542], [6.077, 6.374, 8.15], [7.47, 6.648, 5.323], [9.888, 6.252, 9.628], [10.236, 1.045, 9.949], [3.808, 7.034, 6.306], [6.708, 3.154, 11.005], [7.772, 3.932, 10.002], [5.039, 7.69, 5.478], [7.329, 0.026, 14.232], [1.04, 6.266, 11.752], [7.927, 0.04, 10.458], [6.123, 1.909, 10.198], [4.862, 5.115, 10.482], [6.71, 7.757, 7.583], [0.316, 5.029, 7.488], [6.587, 0.429, 9.644], [2.909, 9.419, 11.935], [4.504, 6.445, 7.68], [2.979, 3.756, 7.383], [7.864, 2.896, 12.158], [3.055, 0.175, 10.878], [9.355, 5.077, 11.846], [4.164, 3.02, 8.208], [9.994, 6.484, 11.233], [8.655, 10.261, 13.205], [4.05, 3.232, 5.06], [1.978, 6.127, 9.295], [5.555, 2.891, 5.644], [8.701, 9.538, 11.634], [9.461, 0.794, 8.49], [3.743, 1.508, 8.616], [9.966, 0.881, 6.961], [5.509, 9.942, 10.335], [0.534, 10.145, 6.648], [2.902, 4.169, 5.792], [2.411, 9.718, 8.388], [5.913, 6.126, 9.749], [6.595, 4.036, 5.132], [5.635, 4.22, 11.618], [0.008, 2.388, 6.684], [6.109, 0.159, 13.077], [7.185, 8.644, 11.91], [3.682, 5.901, 11.259], [2.416, 8.228, 10.917], [0.559, 6.25, 8.499], [9.084, 4.483, 5.731], [5.83, 9.52, 11.888], [1.488, 8.949, 7.302], [4.351, 3.986, 9.476], [8.576, 0.774, 6.151], [6.12, 1.372, 5.469], [6.996, 5.216, 7.432], [7.029, 0.372, 6.405], [2.307, 6.65, 10.801], [2.605, 8.134, 6.416], [6.599, 0.377, 8.03], [6.583, 7.89, 5.959], [1.798, 1.994, 17.767], [3.098, 0.259, 17.338], [6.605, 5.5, 22.932], [1.686, 0.252, 21.126], [4.528, 3.713, 18.75], [2.797, 8.999, 21.408], [3.093, 3.718, 17.306], [9.463, 3.75, 20.928], [7.336, 1.402, 15.125], [1.799, 5.485, 17.717], [5.633, 1.999, 18.891], [9.67, 3.715, 18.765], [4.163, 2.002, 22.897], [1.824, 9.005, 17.739], [0.211, 0.248, 22.514], [4.216, 0.252, 20.932], [9.412, 2.001, 22.888], [2.8, 2.002, 21.417], [8.047, 5.499, 21.405], [9.41, 5.504, 22.884], [6.607, 8.995, 22.933], [5.848, 0.249, 17.152], [1.354, 2.0, 22.94], [5.462, 0.246, 22.517], [4.214, 3.749, 20.933], [3.094, 8.989, 19.279], [8.372, 7.169, 17.237], [6.932, 3.747, 21.126], [4.518, 7.237, 18.748], [5.46, 7.247, 22.511], [0.318, 5.482, 19.05], [5.461, 3.748, 22.518], [8.049, 1.999, 21.41], [8.312, 5.473, 19.259], [3.062, 5.494, 19.26], [1.683, 3.75, 21.127], [5.602, 5.473, 19.066], [5.888, 7.121, 17.133], [9.461, 7.248, 20.921], [6.933, 0.248, 21.123], [0.649, 3.705, 17.232], [5.612, 8.963, 18.876], [7.097, 1.928, 17.308], [0.208, 3.75, 22.516], [7.075, 8.994, 17.325], [2.797, 5.501, 21.411], [1.353, 5.502, 22.934], [9.465, 0.253, 20.926], [5.898, 3.792, 17.125], [4.211, 7.247, 20.927], [6.606, 1.996, 22.937], [4.554, 0.241, 18.765], [8.309, 2.004, 19.146], [8.384, 0.204, 17.29], [9.674, 0.232, 18.797], [0.356, 8.999, 19.092], [3.101, 2.007, 19.292], [3.099, 7.252, 17.296], [0.346, 1.993, 19.123], [0.208, 7.249, 22.508], [8.321, 8.966, 19.182], [1.68, 7.25, 21.116], [4.163, 8.997, 22.883], [8.047, 8.998, 21.403], [7.068, 5.46, 17.652], [7.149, 9.225, 15.224], [6.931, 7.249, 21.115], [1.355, 8.996, 22.933], [9.678, 7.265, 18.774], [9.412, 9.0, 22.878], [4.162, 5.502, 22.888], [0.654, 0.258, 17.242], [3.977, 1.271, 14.63], [0.661, 7.263, 17.259], [10.004, 2.288, 14.301], [5.542, 6.727, 14.109], [8.384, 3.785, 17.203], [0.013, 8.278, 14.475]]}, "structure_after_r2SCAN": {"cell_angstrom": [10.5, 10.5, 28.0], "elements": "O O Si O O O O Si Si O O Si O O O Si O O Si Si Si O O Si O O O Si O O Si Si O O O O O Si Si O O O Si Si O O Si O O Si O O O O O O O O O Si O Si Si O O O O Si Si O O Si Hf O O O Hf Hf O O O Hf O Hf O Hf Hf O O Hf Hf O O O O Hf O O O O Hf Hf O Hf Hf O O O O O O O O O Hf Hf Hf Hf O O O O O Hf O O Hf O O O O Hf O O O Hf Hf O O O Hf O O O Cs O Cs Cs O Cs", "tags": "100010111010110001101101111100110011101101010001000101011110010100001000112212121111212222222122211212122112112211121222122111111112122211221221111111", "positions_angstrom": [[9.974, 2.295, 10.811], [0.514, 7.755, 7.858], [7.578, 5.099, 5.896], [5.448, 2.96, 7.251], [10.248, 10.015, 10.778], [6.96, 9.418, 5.679], [9.596, 7.723, 11.625], [8.944, 3.463, 11.197], [2.687, 0.499, 9.345], [1.35, 4.02, 5.312], [2.399, 9.792, 13.26], [0.034, 3.964, 6.296], [1.284, 1.275, 9.49], [4.525, 8.592, 12.156], [3.249, 5.728, 5.542], [6.077, 6.374, 8.15], [7.47, 6.648, 5.323], [9.903, 6.107, 9.614], [10.262, 0.899, 9.926], [3.808, 7.034, 6.306], [6.711, 3.049, 11.0], [7.841, 3.732, 10.007], [5.039, 7.69, 5.478], [7.607, -0.455, 13.994], [1.107, 6.013, 11.707], [7.991, -0.027, 10.418], [6.082, 1.785, 10.265], [4.901, 5.084, 10.466], [6.71, 7.757, 7.583], [0.316, 5.029, 7.488], [6.631, 0.354, 9.638], [3.034, 9.335, 11.902], [4.504, 6.445, 7.68], [2.979, 3.756, 7.383], [7.8, 2.785, 12.21], [3.169, 0.082, 10.83], [9.401, 4.875, 11.85], [4.164, 3.02, 8.208], [10.055, 6.251, 11.217], [8.874, 9.935, 12.937], [4.05, 3.232, 5.06], [2.0, 6.152, 9.257], [5.555, 2.891, 5.644], [8.811, 9.266, 11.416], [9.461, 0.794, 8.49], [3.743, 1.508, 8.616], [9.966, 0.881, 6.961], [5.579, 9.783, 10.212], [0.534, 10.145, 6.648], [2.902, 4.169, 5.792], [2.411, 9.718, 8.388], [5.952, 6.092, 9.744], [6.595, 4.036, 5.132], [5.667, 4.164, 11.585], [0.008, 2.388, 6.684], [6.298, -0.267, 12.965], [7.298, 8.359, 11.554], [3.719, 5.865, 11.23], [2.32, 8.155, 11.01], [0.559, 6.25, 8.499], [9.084, 4.483, 5.731], [5.942, 9.223, 11.706], [1.488, 8.949, 7.302], [4.366, 3.963, 9.476], [8.576, 0.774, 6.151], [6.12, 1.372, 5.469], [6.996, 5.216, 7.432], [7.029, 0.372, 6.405], [2.325, 6.582, 10.789], [2.605, 8.134, 6.416], [6.599, 0.377, 8.03], [6.583, 7.89, 5.959], [2.478, 1.27, 17.218], [3.787, -0.436, 16.791], [7.306, 4.786, 22.387], [2.387, -0.462, 20.581], [5.191, 3.041, 18.221], [3.498, 8.284, 20.863], [3.773, 3.022, 16.739], [10.163, 3.036, 20.383], [7.729, 0.914, 14.843], [2.474, 4.78, 17.16], [6.283, 1.345, 18.434], [10.372, 3.011, 18.226], [4.863, 1.288, 22.352], [2.524, 8.307, 17.17], [0.911, -0.466, 21.968], [4.917, -0.462, 20.387], [10.112, 1.287, 22.343], [3.5, 1.287, 20.872], [8.748, 4.785, 20.859], [10.11, 4.79, 22.339], [7.307, 8.28, 22.388], [6.553, -0.441, 16.786], [2.054, 1.286, 22.395], [6.162, -0.468, 21.972], [4.914, 3.034, 20.388], [3.766, 8.273, 18.722], [9.06, 6.484, 16.705], [7.633, 3.033, 20.58], [5.194, 6.531, 18.221], [6.161, 6.532, 21.966], [1.02, 4.773, 18.507], [6.161, 3.034, 21.973], [8.749, 1.284, 20.865], [9.019, 4.777, 18.716], [3.754, 4.789, 18.7], [2.384, 3.036, 20.582], [6.302, 4.781, 18.553], [6.574, 6.445, 16.646], [10.161, 6.534, 20.376], [7.634, -0.466, 20.578], [1.326, 3.0, 16.677], [6.275, 8.248, 18.419], [7.733, 1.287, 16.899], [0.909, 3.035, 21.971], [7.717, 8.315, 16.906], [3.498, 4.787, 20.866], [2.053, 4.788, 22.389], [10.165, -0.461, 20.38], [6.553, 3.117, 16.624], [4.912, 6.533, 20.382], [7.306, 1.282, 22.392], [5.202, -0.447, 18.259], [9.012, 1.295, 18.64], [9.082, -0.495, 16.738], [10.365, -0.474, 18.243], [1.05, 8.286, 18.516], [3.768, 1.307, 18.743], [3.8, 6.544, 16.723], [1.036, 1.286, 18.569], [0.909, 6.535, 21.963], [9.017, 8.268, 18.656], [2.38, 6.536, 20.571], [4.864, 8.283, 22.338], [8.748, 8.284, 20.858], [7.756, 4.775, 17.136], [7.571, 8.643, 14.823], [7.632, 6.534, 20.57], [2.055, 8.282, 22.388], [10.381, 6.555, 18.224], [10.113, 8.286, 22.333], [4.862, 4.788, 22.343], [1.332, -0.448, 16.702], [4.58, 1.668, 14.089], [1.352, 6.541, 16.699], [10.618, 1.572, 13.976], [5.666, 6.436, 13.929], [9.055, 3.088, 16.702], [0.256, 8.031, 14.311]]}, "run_times": ["melt and quench of 2 cells with the learned potential PET-MAD, 64 runs (150 atoms): 2,106 to 4,467 s each on 4 vCPUs (AMD EPYC, Intel Xeon).", "r²SCAN relaxation, 127 runs (150 atoms): 109 to 1,030 s each on 16 vCPUs (AMD EPYC, Intel Xeon).", "HSE06 single point, 4 runs (150 atoms): 405 to 669 s each on 16 vCPUs (AMD EPYC, Intel Xeon)."]}